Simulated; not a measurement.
{"reaction": "Si(OH)(OMe)3 → Si(OH)(OMe)2 + OMe", "what": "Loss of OMe from hydroxytrimethoxysilane as a radical, in the gas", "ligands": {"OH": "hydroxo", "OMe": "methoxo"}, "about": "Each species is calculated as one uncharged molecule in vacuum, in its lowest form found, whatever its form in a real solid, liquid or vapour. Molecules are chosen to fill series, and some have never been made.", "series": ["Loss of OMe from M(OH)(OMe)3 as a radical, in the gas", "Loss of X from Si(OH)X3 as a radical, in the gas", "Loss of OMe from Si(OMe)3Z as a radical, in the gas"], "method": {"program": "The DFT code, in Gaussian basis sets, with all electrons and scalar relativity (X2C).", "structures": "Shapes, conformers and spins were searched with the learned potential OrbMol-v2. The lowest few of each spin were then relaxed in PBE0-D3(BJ), which also gave the harmonic vibrations. That used x2c-TZVPPall on C and H, and the energies' basis on other atoms.", "energies": "Single points on those structures, each with a search for lower electronic states, in x2c-TZVPPall (quadruple zeta from K on) with added diffuse functions, and with no counterpoise correction. Open shells are unrestricted, and so is a singlet where that lowers it. Each species has the spin that is lowest in ωB97M-V, which is the main method. ωB97M(2) is a double hybrid.", "CCSD(T)": "On restricted Hartree–Fock orbitals, in x2c-TZVPPall, plus MP2's change on going to x2c-QZVPPall with added diffuse functions. Hf to Hg instead have cc-pwCVTZ-PP and cc-pwCVQZ-PP, with core potentials. The valence is correlated, with any shells just under it, and the rest is frozen. It isn't extrapolated to a complete basis.", "thermal_terms": "An ideal gas at 1 bar, of rigid rotors with PBE0-D3(BJ)'s unscaled harmonic vibrations. The entropy of modes under about 100 cm⁻¹ is damped by Grimme's formula. Only one conformer counts, so entropies and free energies of floppy molecules are rough. All the methods share these terms, and the spin–orbit shift.", "charges_and_bond_orders": "Intrinsic charges and spin populations come from the DFT code's own form of intrinsic atomic orbitals, and bond orders are Wiberg–Mayer indices in similar orbitals.", "spin_orbit_coupling": "Only degenerate radicals' first-order lowering is counted, from their PBE0 orbitals, or for a free atom from the DFT code's built-in PBE atom."}, "check_against_measurements": "This reaction counts as unchecked, as the check had too few cases like it. On 36 measured main-group bond enthalpies (nearly all to H, halogens or alkyls, and none of them to Ga or In), ωB97M-V is off by a mean of 10 kJ/mol (3.1%), and passes the marks that were set beforehand.", "check_of_the_search": "Of 139 random reactions that were searched again, with 2.5 times the effort and other random starts, 0 of 263 species and 2 of 32 saddles came out over 4 kJ/mol lower. The largest fall in a barrier was 41 kJ/mol (13%). The reaction enthalpies moved by a mean of 0.1 kJ/mol (0.04%). That leaves out 1 whose repeat hadn't ended.", "products_less_reactants": {"enthalpy_at_298_K_kJ_per_mol": {"ωB97M-V": 518.9, "PBE0-D3(BJ)": 486.0, "r²SCAN-D4": 480.2, "ωB97M(2)": 519.3, "CCSD(T)": 525.2}, "agreement": "The 5 values agree on its sign. They span 45 kJ/mol, or 9% of ωB97M-V's.", "its_parts_kJ_per_mol": {"ωB97M-V electronic energy": 536.9, "spin–orbit shift": -0.8, "PBE0-D3(BJ) zero-point energy": -20.6, "heating to 298 K": 3.4}, "PBE0-D3(BJ)_entropy_at_298_K_J_per_mol_K": 182, "ωB97M-V_Gibbs_energy_at_1_bar_kJ_per_mol": {"298 K": 465, "500 K": 426, "700 K": 388}, "D3(BJ)_dispersion's_part_of_PBE0's_value_kJ_per_mol": 8.9}, "the_broken_bond_in_PBE0-D3(BJ)": {"ligand": "OMe", "distances_Å": {"Si–O": 1.625}, "bond_order": 0.77, "relaxed_force_constant_N_per_m": 497, "ligand's_intrinsic_charge_e": -0.46, "ligand's_Bader_charge_e": -0.82, "electronic_energy_to_part_the_unrelaxed_fragments_kJ_per_mol": 514, "their_relaxation_afterwards_kJ_per_mol": {"the rest": -4, "the ligand": -6}}, "ceilings_on_the_rate": {"method": "A rough ceiling, as no path was searched: the equilibrium constant, times the rate at which the two products would rejoin if every collision of hard spheres 5 Å across did so, and at most kT/h. A barrier to rejoining, a change of spin or the need to line up makes the real rate lower, perhaps by powers of ten. It's the forward rate alone, in the high-pressure limit, so a small molecule at a reactor's pressure can be far slower, and a surface far faster. The rates aren't checked against measurements, and an error of 10 kJ/mol changes one 8-fold at 300 °C. The methods share their entropies, whose error can be tenfold too, and isn't in the spread.", "200 °C": {"log10_of_the_rate_per_s": {"ωB97M-V": -37.7, "PBE0-D3(BJ)": -34.1, "r²SCAN-D4": -33.5, "ωB97M(2)": -37.8, "CCSD(T)": -38.4}, "spread_across_methods_in_powers_of_ten": 5.0, "in_ωB97M-V": {"set_by": "the products' parting", "ΔH_kJ_per_mol": 518, "log10_of_the_prefactor_of_exp(−ΔH/RT)_per_s": 19.5}}, "300 °C": {"log10_of_the_rate_per_s": {"ωB97M-V": -27.7, "PBE0-D3(BJ)": -24.7, "r²SCAN-D4": -24.2, "ωB97M(2)": -27.8, "CCSD(T)": -28.3}, "spread_across_methods_in_powers_of_ten": 4.1, "in_ωB97M-V": {"set_by": "the products' parting", "ΔH_kJ_per_mol": 518, "log10_of_the_prefactor_of_exp(−ΔH/RT)_per_s": 19.5}}, "400 °C": {"log10_of_the_rate_per_s": {"ωB97M-V": -20.7, "PBE0-D3(BJ)": -18.2, "r²SCAN-D4": -17.7, "ωB97M(2)": -20.7, "CCSD(T)": -21.2}, "spread_across_methods_in_powers_of_ten": 3.5, "in_ωB97M-V": {"set_by": "the products' parting", "ΔH_kJ_per_mol": 517, "log10_of_the_prefactor_of_exp(−ΔH/RT)_per_s": 19.4}}}, "species": [{"species": "Si(OH)(OMe)3", "name": "hydroxytrimethoxysilane", "formula": "C3H10O4Si", "spin": "singlet", "starts_relaxed": {"by the learned potential": 32, "by DFT, until clearly higher": 2}, "in_PBE0-D3(BJ)": {"bonds_to_the_centre": [{"ligand": "OH", "count": 1, "distances_Å": {"Si–O": 1.632}, "bond_order": 0.78, "relaxed_force_constant_N_per_m": 491, "ligand's_intrinsic_charge_e": -0.46}, {"ligand": "OMe", "count": 3, "distances_Å": {"Si–O": 1.623}, "bond_order": 0.77, "relaxed_force_constant_N_per_m": 499, "ligand's_intrinsic_charge_e": -0.46}], "angles_degrees": {"O–Si–O": [107, 115]}, "centre's_charge_e": {"intrinsic": 1.83, "Bader": 3.27}, "dipole_moment_D": 0.33, "highest_filled_level_eV": -8.17, "orbital_gap_eV": 7.97, "zero_point_energy_kJ_per_mol": 376.7, "entropy_at_298_K_J_per_mol_K": 452, "strongest_harmonic_infrared_bands_[cm⁻¹,km/mol]": [[800, 160], [899, 223], [1152, 604], [1220, 322], [3030, 179]], "atoms_Å": "Si 0.000 0.000 0.000; O 1.229 -0.260 -1.042; H 1.077 -0.899 -1.736; C -0.904 2.434 -0.679; O -1.122 1.049 -0.523; H -0.558 2.886 0.254; H -1.849 2.895 -0.967; H -0.165 2.632 -1.461; C -1.950 -1.578 0.938; O -0.744 -1.428 0.221; H -2.234 -2.629 0.907; H -2.749 -0.980 0.493; H -1.830 -1.279 1.984; C 1.769 0.111 2.014; O 0.645 0.642 1.346; H 2.025 0.784 2.833; H 2.626 0.029 1.341; H 1.552 -0.877 2.429"}}, {"species": "Si(OH)(OMe)2", "name": "hydroxodimethoxosilicon", "formula": "C2H7O3Si", "spin": "doublet", "⟨S²⟩_in_ωB97M-V": 0.751, "starts_relaxed": {"by the learned potential": 32, "by DFT, until clearly higher": 3}, "in_PBE0-D3(BJ)": {"bonds_to_the_centre": [{"ligand": "OH", "count": 1, "distances_Å": {"Si–O": 1.642}, "bond_order": 0.84, "relaxed_force_constant_N_per_m": 455, "ligand's_intrinsic_charge_e": -0.45}, {"ligand": "OMe", "count": 2, "distances_Å": {"Si–O": 1.633}, "bond_order": 0.83, "relaxed_force_constant_N_per_m": 460, "ligand's_intrinsic_charge_e": -0.45}], "angles_degrees": {"O–Si–O": [108, 109]}, "centre's_charge_e": {"intrinsic": 1.35, "Bader": 2.45}, "centre's_intrinsic_spin_population": 0.73, "dipole_moment_D": 0.96, "highest_filled_level_eV": -5.71, "orbital_gap_eV": 3.82, "zero_point_energy_kJ_per_mol": 260.7, "entropy_at_298_K_J_per_mol_K": 401, "strongest_harmonic_infrared_bands_[cm⁻¹,km/mol]": [[790, 181], [846, 158], [1141, 366], [1209, 169], [3031, 130]], "atoms_Å": "Si 0.000 0.000 0.000; O -1.261 -0.157 -1.041; H -1.094 -0.610 -1.867; C 1.213 -1.663 1.750; O 0.334 -1.454 0.665; H 0.901 -1.088 2.625; H 2.239 -1.385 1.491; H 1.192 -2.724 1.997; C -0.965 2.310 1.027; O -0.469 1.000 1.204; H -1.243 2.698 2.007; H -0.205 2.968 0.595; H -1.846 2.315 0.381"}}, {"species": "OMe", "name": "methoxyl radical", "formula": "CH3O", "smiles": "C[O]", "spin": "doublet", "⟨S²⟩_in_ωB97M-V": 0.754}], "run_times": ["search over shapes, conformers and spins, with the learned potential OrbMol-v2, 3 runs (5 to 18 atoms): 16 to 47 s each on 4 vCPUs (AMD EPYC, Intel Xeon).", "PBE0-D3(BJ) relaxations and vibrations, in the DFT code (18 atoms): 52 s on 8 vCPUs (AMD EPYC).", "single points in four functionals, with PBE0's charges and bond orders, in the DFT code (18 atoms): 54 s on 8 vCPUs (AMD EPYC).", "PBE0-D3(BJ) relaxations and vibrations, in the DFT code, 2 runs (5 to 13 atoms): 26 to 168 s each on 4 vCPUs (AMD EPYC).", "single points in four functionals, with PBE0's charges and bond orders, in the DFT code, 2 runs (5 to 13 atoms): 17 to 84 s each on 4 vCPUs (AMD EPYC).", "CCSD(T) in a triple-zeta basis, and MP2 in a quadruple-zeta one, in the DFT code, 2 runs (13 to 18 atoms): 167 to 271 s each on 16 vCPUs (AMD EPYC).", "CCSD(T) in a triple-zeta basis, and MP2 in a quadruple-zeta one, in the DFT code (5 atoms): 16 s on 4 vCPUs (AMD EPYC).", "PBE0-D3(BJ) single points of the two unrelaxed fragments, in the DFT code (13 atoms): 8 s on 4 vCPUs (AMD EPYC)."]}